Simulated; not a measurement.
{"material": "amorphous Ge₂₀Ag₁₉Te₆₁", "nominal_atomic_percent": {"Ag": 19.0, "Ge": 20.0, "Te": 61.0}, "how_its_cells_were_made": "The learned potential PET-MAD-S 1.6 cooled 6 melts of about 100 atoms (starting temperature 900 to 1000 K) at 7.1 to 8 K/ps, under 1 GPa and with its pressure corrected to DFT's, to 45% of their starting temperature, and then to 300 K in a few ps. VASP, in r²SCAN+rVV10 without spin, then relaxed each glass's atoms and volume at 0 K. The melts were cooled under a load, which was chosen to bring six trial glasses near their measured densities. So fast a quench leaves more disorder than a real glass has, and the composition may really crystallise or unmix.", "cells": 6, "density": {"method": "The volume that VASP's r²SCAN+rVV10 gave after the learned potential's quench.", "known_error": "It was about 4% under the measured density in 32 chalcogenide glasses and films.", "g_per_cm3": 6.26}, "thermal_conductivity": {"method": "Calculated by the harmonic theory of Allen and Feldman, in r²SCAN+rVV10 without spin, by our plane-wave PAW DFT code. That relaxed each cell's atoms again at its volume, to 0.003 eV/Å, and found its force constants by perturbation theory, at 420 eV and Γ. They were interpolated to 4×4×4 wavevectors. The long-ranged forces of the Born charges are left out in every cell, and the levels there are smeared by 0.05 eV. A mode's diffusivity sums its couplings to the others by the heat flux, and we gave that sum's delta function a Gaussian's standard deviation of 0.28 to 0.31 meV, which is four spacings of the lower half of the modes. The modes have Bose–Einstein statistics, and the structure is frozen at every temperature. Anharmonicity, the long free paths of sound waves, any electrons' heat and a film's interfaces are left out.", "known_error": "It usually reads low, and it failed its check on changes. For about 35 chalcogenide glasses and films at room temperature, it gave a median of about 0.75 of the measured value, and 0.6 to 1.15 for eight in ten. Most bulk selenides read about 0.7, as did Ge₂Sb₂Te₅, the best-measured film, while one laboratory's films and two Te-rich glasses mostly read high. It followed the changes among bulk Ge–Ga–Se glasses, but among like tellurides it did worse than assuming none. Other temperatures are unchecked, and many such glasses soften or crystallise below 600 K.", "numerical_tests": "In tests on about ten chalcogenide cells, another k-point moved the value at 300 K by up to 4%, and the recommended 500 eV by about 1% at most. Leaving out the Born charges' forces lowered it by 2 to 6%. VASP's force constants, with our own sum, gave 7% more in one cell. Twice the atoms moved GeSe₂'s by −1 ± 3%.", "cautions": ["Some of these results are doubtful; see the notes after them."], "at_300_k_w_per_m_k": 0.162, "its_standard_error_over_the_cells": 0.005, "by_cell_at_300_k_w_per_m_k": {"1": 0.162, "2": 0.163, "3": 0.167, "4": 0.164, "5": 0.141, "6": 0.176}, "thermal_diffusivity_at_300_k_mm2_per_s": 0.12, "by_temperature_w_per_m_k": {"100 K": 0.152, "150 K": 0.158, "200 K": 0.16, "250 K": 0.161, "300 K": 0.162, "400 K": 0.163, "500 K": 0.163, "600 K": 0.163}, "notes_on_the_results": {"cautions": ["In cells 4 and 6, some interpolated modes away from Γ are imaginary, and are left out.", "Cell 4: Its response to a field was very uneven, or off by over 10% by the program's estimate, so it was run again without the field."]}}, "minimum_thermal_conductivity": {"method": "Cahill and Pohl's formula, for comparison, with the speeds of sound from Voigt's averages of VASP's r²SCAN+rVV10 elastic constants. For those a learned potential proposed how the ions follow a strain.", "known_error": "It reads high. For about 35 chalcogenides, the value at 300 K was a median 1.3 times the measured one, and 1.1 to 2.1 for eight in ten. Such cells' Young's moduli average about 14% under the measured ones, so the speeds are probably a little low.", "longitudinal_and_transverse_speeds_km_per_s": [2.61, 1.36], "at_300_k_w_per_m_k": 0.3, "at_high_temperature_w_per_m_k": 0.31}, "thermodynamics": {"method": "Our harmonic sums over the same r²SCAN+rVV10 modes of our DFT code, at constant volume.", "known_error": "They weren't checked against measurements. They leave out anharmonicity, expansion, the glass transition and the configurational entropy.", "heat_capacity_j_per_g_k": {"100 K": 0.182, "150 K": 0.201, "200 K": 0.209, "250 K": 0.213, "300 K": 0.216, "400 K": 0.218, "500 K": 0.219, "600 K": 0.22}, "vibrational_entropy_at_300_k_j_per_k_and_mole_of_atoms": 48.6, "zero_point_energy_mev_per_atom": 18.5}, "vibrations": {"method": "Our sums over the same harmonic r²SCAN+rVV10 modes and Allen–Feldman diffusivities of our DFT code, with the cells pooled. A participation ratio is 1 where all atoms share a mode's energy equally.", "known_error": "They weren't checked against measurements. In four cells of various glasses, VASP's wavenumbers agreed within about 5 cm⁻¹ (root mean square). So small a cell describes the lowest band poorly, and overstates a localised mode's participation ratio.", "columns": ["per cent of the modes", "their mean diffusivity in mm²/s", "per cent of the conductivity at 300 K", "their mean participation ratio at Γ"], "by_wavenumber_per_cm": {"0 to 20": [2.7, 0.479, 11.1, 0.25], "20 to 40": [12.6, 0.249, 26.9, 0.43], "40 to 60": [16.1, 0.191, 26.2, 0.5], "60 to 80": [13.9, 0.141, 16.6, 0.46], "80 to 100": [10.1, 0.084, 7.2, 0.33], "100 to 120": [10.4, 0.065, 5.7, 0.29], "120 to 140": [9.3, 0.046, 3.5, 0.24], "140 to 160": [8.5, 0.028, 1.9, 0.16], "160 to 180": [5.0, 0.011, 0.4, 0.07], "180 to 200": [4.0, 0.007, 0.2, 0.04], "200 to 220": [3.9, 0.005, 0.2, 0.04], "220 to 240": [3.0, 0.005, 0.1, 0.04], "240 to 260": [0.3, 0.004, 0.0, 0.03], "260 to 280": [0.1, 0.0, 0.0, 0.02]}}, "run_times": ["r²SCAN+rVV10 relaxation, perturbation theory and Allen–Feldman sums in our DFT code, 6 runs (98 to 102 atoms): 3,515 to 4,543 s each on 16 vCPUs (AMD EPYC).", "r²SCAN+rVV10 relaxation, perturbation theory with a field and Allen–Feldman sums in our DFT code (102 atoms): 4,505 s on 16 vCPUs (AMD EPYC)."]}